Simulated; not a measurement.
{"material": "amorphous B₀.₉Si₀.₁O₁.₅₅ on Ge₇Sn", "family": "amorphous insulators on silicon, germanium and other cubic channels", "design": {"channel": "Ge7Sn", "host": "B", "guest": "Si", "share": 0.1, "nitrogen": 0}, "what": "one periodic stack of amorphous B₀.₉Si₀.₁O₁.₅₅ and Ge₇Sn(001), with two interfaces", "formula": "Sn12B58Ge76O115Si6", "method": "A stack is periodic, with two abrupt interfaces on Ge₇Sn(001), and has no native oxide, interlayer, hydrogen or fixed charge. The insulator has just enough extra anions to take the electrons of the faces' cut bonds. The channel is an unstrained, ordered cell of eight atoms, and not a random alloy. The insulator was melted and quenched between the faces by the learned potential PET-MAD, with every mass set to 25 u, under restraints that keep the channel whole, its back bonds free of anions, the anions apart and the film unpolarised. Then r²SCAN relaxed it for up to about eight steps at one k-point, with the channel's inner planes held, and lined up the two sides by the potentials at their atoms. The insulator's edges are medians over 6 cells of the glass alone, which PET-MAD quenched and r²SCAN relaxed. They are from PBE0 with 1/ε∞ of exact exchange, in one snapshot of PET-MAD's zero-point and 300 K vibrations. The channel's edges are HSE06's at r²SCAN's lattice, with the valence edge raised as spin–orbit coupling raises r²SCAN's. The code is our DFT code, but for the channel's lattice and spin–orbit shift and the glass's ε∞, which are VASP's.", "check_against_measurements": {"summary": "This method failed its check, against internal photoemission from one group on 12 channels and photoemission from seven groups on silicon. Between channels, a change in the insulator's conduction edge over the channel's valence edge was 0.68 eV off (root mean square), where 0.5 was allowed and predicting no change gives 0.70. A change of insulator was 0.69 eV off for electrons, against 0.64, and 0.87 for holes, against 0.92. Without silica, both were about twice as far off as predicting no change. Against internal photoemission, the conduction edges of insulators other than silica lay 0.5 eV too low on silicon, on average, and 0.5 eV too high on germanium. Barriers for holes were 0.7 eV too high on average, and Al₂O₃'s and HfO₂'s on silicon 0.9 to 2.3 eV too high. Nine of the alloy channels weren't compared, SiGe among them. The channel's gap, which the barrier for electrons subtracts, is unchecked, as are the density, the permittivity and the bonds.", "properties": {}}, "caveats": ["The potential feels no long-range field, and it sets where the ions near the interface end up, and so the interface's dipole. Melting eight pairs again in r²SCAN moved their mean barriers by up to 0.7 eV, and the standard errors leave that out.", "A stack has a gap if r²SCAN gives it over 0.3 eV at its one k-point. The others are averaged in, and the mean is unsound if they are the majority.", "By our own rule, a cell is partly crystallised if its cations' strongest Bragg peak is over half a perfect crystal's. Glassy ones have 0.15 to 0.4 of it, and some lie between.", "The hybrid's gaps of these glasses can miss those of real films by about 2 eV either way. Silica's is 9.9 eV against a measured 8.9 (Afanas'ev and Stesmans, 2000)."], "caution": "Some of these results are doubtful; see the notes after them.", "this_stack": {"electron_barrier_ev": 4.079, "hole_barrier_ev": 6.553, "r2scan_gap_at_one_k_point_ev": 0.444}, "mean_of_all_stacks": {"electron_barrier_ev": 4.95, "hole_barrier_ev": 5.682, "percent_with_a_gap": 90.0}, "partly_crystallised": false, "strongest_bragg_peak_of_the_cations": 0.149, "mean_atom_of_the_channel_faces": {"bonds_to_insulator_anions": 2.0, "bonds_to_insulator_cations": 0.0, "bonds_along_the_face": 0.0, "share_with_under_four_bonds": 0.0}, "largest_force_left_ev_angstrom": 0.502, "quench_ps": 13.8, "structure_from_learned_potential": {"lattice_angstrom": [[11.592, 0.0, 0.0], [0.0, 11.592, 0.0], [0.0, 0.0, 34.07]], "sites_fractional": [["Ge", 0.0202, 0.0193, 0.4287], ["Ge", 0.2202, 0.2211, 0.4267], ["Ge", 0.0125, 0.459, 0.4324], ["Ge", 0.2752, 0.7792, 0.4298], ["Ge", 0.4893, 0.9691, 0.4288], ["Ge", 0.7761, 0.2819, 0.442], ["Ge", 0.5336, 0.4994, 0.425], ["Ge", 0.7216, 0.7148, 0.4349], ["Ge", 0.1208, 0.3575, 0.3807], ["Sn", 0.3853, 0.1249, 0.3859], ["Ge", 0.1314, 0.881, 0.386], ["Sn", 0.3729, 0.6162, 0.3872], ["Ge", 0.6507, 0.3715, 0.3841], ["Sn", 0.8605, 0.1308, 0.3892], ["Ge", 0.6264, 0.8588, 0.3871], ["Sn", 0.8925, 0.6218, 0.393], ["Ge", 0.993, 0.2442, 0.3397], ["Ge", 0.2508, 0.0007, 0.341], ["Ge", 0.0073, 0.7554, 0.3438], ["Ge", 0.2429, 0.4914, 0.3416], ["Ge", 0.512, 0.2593, 0.3422], ["Ge", 0.7429, 0.9912, 0.3436], ["Ge", 0.4995, 0.7475, 0.3415], ["Ge", 0.759, 0.5044, 0.3421], ["Ge", 0.125, 0.125, 0.2991], ["Ge", 0.375, 0.375, 0.2991], ["Ge", 0.125, 0.625, 0.2991], ["Ge", 0.375, 0.875, 0.2991], ["Ge", 0.625, 0.125, 0.2991], ["Ge", 0.875, 0.375, 0.2991], ["Ge", 0.625, 0.625, 0.2991], ["Ge", 0.875, 0.875, 0.2991], ["Ge", 0.0041, 0.9959, 0.258], ["Ge", 0.2459, 0.2541, 0.258], ["Ge", 0.0041, 0.4959, 0.258], ["Ge", 0.2459, 0.7541, 0.258], ["Ge", 0.5041, 0.9959, 0.258], ["Ge", 0.7459, 0.2541, 0.258], ["Ge", 0.5041, 0.4959, 0.258], ["Ge", 0.7459, 0.7541, 0.258], ["Ge", 0.125, 0.375, 0.2141], ["Sn", 0.375, 0.125, 0.2141], ["Ge", 0.125, 0.875, 0.2141], ["Sn", 0.375, 0.625, 0.2141], ["Ge", 0.625, 0.375, 0.2141], ["Sn", 0.875, 0.125, 0.2141], ["Ge", 0.625, 0.875, 0.2141], ["Sn", 0.875, 0.625, 0.2141], ["Ge", 0.0041, 0.2541, 0.1701], ["Ge", 0.2459, 0.9959, 0.1701], ["Ge", 0.0041, 0.7541, 0.1701], ["Ge", 0.2459, 0.4959, 0.1701], ["Ge", 0.5041, 0.2541, 0.1701], ["Ge", 0.7459, 0.9959, 0.1701], ["Ge", 0.5041, 0.7541, 0.1701], ["Ge", 0.7459, 0.4959, 0.1701], ["Ge", 0.125, 0.125, 0.129], ["Ge", 0.375, 0.375, 0.129], ["Ge", 0.125, 0.625, 0.129], ["Ge", 0.375, 0.875, 0.129], ["Ge", 0.625, 0.125, 0.129], ["Ge", 0.875, 0.375, 0.129], ["Ge", 0.625, 0.625, 0.129], ["Ge", 0.875, 0.875, 0.129], ["Ge", 0.0077, 0.9936, 0.0888], ["Ge", 0.2427, 0.2599, 0.0886], ["Ge", 0.9918, 0.5075, 0.0891], ["Ge", 0.2589, 0.7438, 0.0911], ["Ge", 0.4949, 0.0092, 0.0896], ["Ge", 0.7529, 0.2427, 0.0863], ["Ge", 0.5149, 0.4873, 0.0852], ["Ge", 0.7418, 0.7541, 0.0883], ["Ge", 0.1204, 0.3896, 0.0501], ["Sn", 0.376, 0.1437, 0.0429], ["Ge", 0.1445, 0.8745, 0.0529], ["Sn", 0.3823, 0.6196, 0.0435], ["Ge", 0.6378, 0.3589, 0.0396], ["Sn", 0.8825, 0.1126, 0.0412], ["Ge", 0.6146, 0.8821, 0.0516], ["Sn", 0.8621, 0.6268, 0.0407], ["Ge", 0.0074, 0.2699, 0.0075], ["Ge", 0.2688, 0.9796, 0.007], ["Ge", 0.0295, 0.7519, 0.0125], ["Ge", 0.2092, 0.5326, 0.0057], ["Ge", 0.4866, 0.2775, 0.9923], ["Ge", 0.7385, 0.9766, 0.0042], ["Ge", 0.482, 0.7879, 0.0062], ["Ge", 0.7865, 0.4505, 0.9965], ["O", 0.2066, 0.3555, 0.8918], ["B", 0.0021, 0.8729, 0.8746], ["B", 0.3793, 0.2072, 0.7587], ["O", 0.0869, 0.9216, 0.5339], ["B", 0.758, 0.6907, 0.5147], ["O", 0.5387, 0.0408, 0.4702], ["O", 0.8652, 0.2923, 0.8356], ["O", 0.8798, 0.7777, 0.767], ["O", 0.1484, 0.3578, 0.5338], ["Si", 0.8062, 0.4542, 0.683], ["B", 0.248, 0.3193, 0.8553], ["O", 0.1095, 0.6388, 0.9911], ["O", 0.8734, 0.5453, 0.589], ["B", 0.0128, 0.0602, 0.783], ["O", 0.3484, 0.023, 0.837], ["B", 0.2328, 0.7487, 0.5118], ["B", 0.8921, 0.237, 0.8015], ["O", 0.4416, 0.4648, 0.7071], ["B", 0.3602, 0.9957, 0.8762], ["O", 0.0784, 0.8671, 0.6792], ["B", 0.4447, 0.4369, 0.5015], ["O", 0.3585, 0.088, 0.9017], ["B", 0.457, 0.0924, 0.622], ["B", 0.8697, 0.668, 0.7829], ["O", 0.494, 0.1709, 0.7646], ["B", 0.6226, 0.3741, 0.543], ["B", 0.3496, 0.857, 0.6827], ["B", 0.4092, 0.5703, 0.8922], ["O", 0.5402, 0.5779, 0.6608], ["Si", 0.2124, 0.4047, 0.4944], ["B", 0.4777, 0.7314, 0.8034], ["B", 0.6859, 0.8903, 0.6124], ["O", 0.6908, 0.7116, 0.5471], ["O", 0.113, 0.7676, 0.8057], ["O", 0.4794, 0.4172, 0.4638], ["B", 0.5329, 0.0624, 0.7647], ["O", 0.1204, 0.0694, 0.6818], ["O", 0.8391, 0.6047, 0.5145], ["B", 0.4349, 0.411, 0.8455], ["B", 0.9758, 0.5883, 0.6023], ["B", 0.1726, 0.6419, 0.5761], ["O", 0.636, 0.5853, 0.5997], ["B", 0.4507, 0.1392, 0.9197], ["O", 0.5978, 0.9076, 0.9257], ["O", 0.8529, 0.5858, 0.6904], ["B", 0.4353, 0.3992, 0.7397], ["B", 0.6744, 0.6884, 0.5859], ["B", 0.0656, 0.1284, 0.7112], ["Si", 0.9704, 0.985, 0.519], ["O", 0.0213, 0.2344, 0.7041], ["O", 0.9825, 0.8454, 0.9741], ["O", 0.693, 0.7731, 0.6136], ["O", 0.6424, 0.0274, 0.7663], ["O", 0.7287, 0.48, 0.95], ["O", 0.4485, 0.8635, 0.7064], ["O", 0.7001, 0.2528, 0.4821], ["Si", 0.6526, 0.6577, 0.7629], ["B", 0.6196, 0.7958, 0.9358], ["O", 0.9557, 0.6343, 0.8077], ["B", 0.5783, 0.3881, 0.7985], ["O", 0.4371, 0.5007, 0.9238], ["B", 0.2721, 0.7673, 0.6237], ["B", 0.0386, 0.3481, 0.5468], ["O", 0.5673, 0.7403, 0.9666], ["B", 0.7908, 0.8369, 0.7499], ["O", 0.4949, 0.4246, 0.7729], ["O", 0.8066, 0.9478, 0.7372], ["B", 0.0331, 0.0028, 0.902], ["O", 0.9963, 0.3468, 0.887], ["B", 0.1216, 0.1083, 0.9552], ["B", 0.5917, 0.0546, 0.5051], ["O", 0.3999, 0.5198, 0.8564], ["O", 0.9823, 0.6409, 0.6382], ["O", 0.1451, 0.2831, 0.8375], ["O", 0.6976, 0.0054, 0.512], ["O", 0.9809, 0.121, 0.5311], ["O", 0.7788, 0.8614, 0.972], ["O", 0.1085, 0.9276, 0.8824], ["B", 0.8869, 0.3354, 0.8714], ["B", 0.6067, 0.0191, 0.9362], ["B", 0.125, 0.8802, 0.7955], ["O", 0.2748, 0.8547, 0.5239], ["B", 0.7835, 0.6757, 0.9122], ["O", 0.2504, 0.0196, 0.5634], ["B", 0.8784, 0.813, 0.9582], ["O", 0.59, 0.5933, 0.728], ["B", 0.6244, 0.035, 0.6656], ["B", 0.3725, 0.4693, 0.9552], ["O", 0.1887, 0.0164, 0.9648], ["B", 0.9452, 0.2585, 0.6742], ["B", 0.3961, 0.7808, 0.8736], ["O", 0.3424, 0.7709, 0.6563], ["O", 0.5482, 0.389, 0.8375], ["O", 0.8574, 0.2798, 0.766], ["O", 0.1167, 0.206, 0.9779], ["O", 0.9077, 0.363, 0.9836], ["O", 0.5195, 0.4245, 0.5319], ["O", 0.6746, 0.0716, 0.7005], ["B", 0.446, 0.8584, 0.7452], ["O", 0.7233, 0.4335, 0.5442], ["O", 0.0504, 0.0993, 0.923], ["B", 0.2021, 0.9345, 0.5394], ["O", 0.958, 0.9643, 0.4724], ["O", 0.2059, 0.6681, 0.5392], ["B", 0.9634, 0.8735, 0.6682], ["O", 0.0597, 0.0753, 0.747], ["O", 0.974, 0.7733, 0.8572], ["O", 0.3852, 0.8715, 0.4484], ["O", 0.7463, 0.764, 0.4834], ["O", 0.4452, 0.9707, 0.7681], ["O", 0.8954, 0.7808, 0.6784], ["O", 0.3588, 0.3077, 0.7409], ["O", 0.7048, 0.4618, 0.6508], ["B", 0.7777, 0.4717, 0.9127], ["O", 0.2595, 0.4998, 0.9581], ["O", 0.5738, 0.665, 0.8033], ["O", 0.5289, 0.1035, 0.5348], ["O", 0.529, 0.0932, 0.6544], ["O", 0.8625, 0.9284, 0.5428], ["O", 0.2372, 0.6648, 0.6094], ["O", 0.8736, 0.7192, 0.9341], ["B", 0.7111, 0.0158, 0.7327], ["O", 0.6206, 0.6056, 0.449], ["O", 0.916, 0.9686, 0.6522], ["O", 0.3938, 0.6865, 0.8977], ["O", 0.3727, 0.0092, 0.622], ["O", 0.9086, 0.3694, 0.6702], ["O", 0.2666, 0.9345, 0.6928], ["O", 0.901, 0.3721, 0.4527], ["O", 0.2573, 0.2941, 0.4696], ["Si", 0.8456, 0.4946, 0.5446], ["O", 0.947, 0.1331, 0.8044], ["O", 0.7988, 0.3682, 0.8957], ["O", 0.3712, 0.886, 0.89], ["O", 0.6666, 0.9394, 0.6484], ["B", 0.1542, 0.9557, 0.6835], ["O", 0.5599, 0.1002, 0.912], ["O", 0.2163, 0.7215, 0.4735], ["O", 0.6501, 0.0589, 0.9717], ["O", 0.9274, 0.948, 0.8948], ["O", 0.4224, 0.4174, 0.988], ["O", 0.231, 0.9131, 0.7811], ["O", 0.437, 0.7631, 0.7664], ["O", 0.3567, 0.3227, 0.8413], ["O", 0.9518, 0.4137, 0.5326], ["Si", 0.319, 0.0127, 0.7918], ["B", 0.1019, 0.3276, 0.8732], ["O", 0.4687, 0.176, 0.5952], ["O", 0.2933, 0.1361, 0.7719], ["O", 0.6917, 0.9579, 0.5799], ["O", 0.6816, 0.7903, 0.7495], ["O", 0.6852, 0.3562, 0.7884], ["O", 0.039, 0.9576, 0.8022], ["B", 0.9087, 0.6674, 0.6681], ["O", 0.2343, 0.8679, 0.607], ["O", 0.3765, 0.8857, 0.9881], ["B", 0.9402, 0.0729, 0.6345], ["O", 0.7741, 0.6014, 0.7775], ["B", 0.9957, 0.1575, 0.569], ["O", 0.6801, 0.7291, 0.9098], ["B", 0.5398, 0.1848, 0.5629], ["B", 0.0159, 0.7251, 0.8233], ["B", 0.628, 0.5431, 0.6369], ["O", 0.7513, 0.4067, 0.7242], ["B", 0.5246, 0.5457, 0.6987], ["O", 0.9009, 0.1722, 0.6518], ["B", 0.2894, 0.9698, 0.5969], ["O", 0.4322, 0.2249, 0.9465], ["O", 0.0174, 0.2697, 0.5771], ["B", 0.7644, 0.3504, 0.7587], ["O", 0.8012, 0.5722, 0.8936], ["O", 0.6192, 0.2706, 0.5621], ["B", 0.7492, 0.9615, 0.5443], ["O", 0.1276, 0.1143, 0.4479], ["O", 0.331, 0.467, 0.5092], ["O", 0.0718, 0.5818, 0.5795], ["O", 0.9882, 0.0749, 0.5984], ["O", 0.4229, 0.7758, 0.8346], ["O", 0.1208, 0.4824, 0.4691]]}, "structure_after_r2scan": {"lattice_angstrom": [[11.592, 0.0, 0.0], [0.0, 11.592, 0.0], [0.0, 0.0, 34.07]], "sites_fractional": [["Ge", 0.0228, 0.01, 0.4244], ["Ge", 0.2116, 0.2247, 0.4242], ["Ge", 0.9912, 0.4526, 0.428], ["Ge", 0.2889, 0.7857, 0.4282], ["Ge", 0.501, 0.9782, 0.4244], ["Ge", 0.7629, 0.2671, 0.4314], ["Ge", 0.5254, 0.5039, 0.4187], ["Ge", 0.7079, 0.7241, 0.428], ["Ge", 0.1108, 0.3567, 0.3791], ["Sn", 0.3826, 0.1314, 0.3871], ["Ge", 0.1382, 0.8768, 0.385], ["Sn", 0.368, 0.6204, 0.3838], ["Ge", 0.6438, 0.3732, 0.3815], ["Sn", 0.8634, 0.116, 0.3865], ["Ge", 0.6167, 0.8605, 0.3808], ["Sn", 0.8851, 0.6266, 0.3928], ["Ge", 0.9896, 0.2401, 0.3379], ["Ge", 0.2529, 0.0028, 0.3407], ["Ge", 0.0083, 0.7539, 0.343], ["Ge", 0.2379, 0.4892, 0.3405], ["Ge", 0.509, 0.2575, 0.3406], ["Ge", 0.74, 0.9878, 0.3403], ["Ge", 0.4955, 0.7455, 0.3378], ["Ge", 0.7582, 0.5052, 0.3411], ["Ge", 0.125, 0.125, 0.2991], ["Ge", 0.375, 0.375, 0.2991], ["Ge", 0.125, 0.625, 0.2991], ["Ge", 0.375, 0.875, 0.2991], ["Ge", 0.625, 0.125, 0.2991], ["Ge", 0.875, 0.375, 0.2991], ["Ge", 0.625, 0.625, 0.2991], ["Ge", 0.875, 0.875, 0.2991], ["Ge", 0.0041, 0.9959, 0.258], ["Ge", 0.2459, 0.2541, 0.258], ["Ge", 0.0041, 0.4959, 0.258], ["Ge", 0.2459, 0.7541, 0.258], ["Ge", 0.5041, 0.9959, 0.258], ["Ge", 0.7459, 0.2541, 0.258], ["Ge", 0.5041, 0.4959, 0.258], ["Ge", 0.7459, 0.7541, 0.258], ["Ge", 0.125, 0.375, 0.2141], ["Sn", 0.375, 0.125, 0.2141], ["Ge", 0.125, 0.875, 0.2141], ["Sn", 0.375, 0.625, 0.2141], ["Ge", 0.625, 0.375, 0.2141], ["Sn", 0.875, 0.125, 0.2141], ["Ge", 0.625, 0.875, 0.2141], ["Sn", 0.875, 0.625, 0.2141], ["Ge", 0.0041, 0.2541, 0.1701], ["Ge", 0.2459, 0.9959, 0.1701], ["Ge", 0.0041, 0.7541, 0.1701], ["Ge", 0.2459, 0.4959, 0.1701], ["Ge", 0.5041, 0.2541, 0.1701], ["Ge", 0.7459, 0.9959, 0.1701], ["Ge", 0.5041, 0.7541, 0.1701], ["Ge", 0.7459, 0.4959, 0.1701], ["Ge", 0.125, 0.125, 0.129], ["Ge", 0.375, 0.375, 0.129], ["Ge", 0.125, 0.625, 0.129], ["Ge", 0.375, 0.875, 0.129], ["Ge", 0.625, 0.125, 0.129], ["Ge", 0.875, 0.375, 0.129], ["Ge", 0.625, 0.625, 0.129], ["Ge", 0.875, 0.875, 0.129], ["Ge", 0.0072, 0.9933, 0.0878], ["Ge", 0.2427, 0.2597, 0.0879], ["Ge", 0.9926, 0.5064, 0.0886], ["Ge", 0.2573, 0.7451, 0.0903], ["Ge", 0.4945, 0.0117, 0.0882], ["Ge", 0.7522, 0.2415, 0.0866], ["Ge", 0.513, 0.4901, 0.0854], ["Ge", 0.7419, 0.7534, 0.0876], ["Ge", 0.1172, 0.3867, 0.0485], ["Sn", 0.3732, 0.1467, 0.0393], ["Ge", 0.1426, 0.8732, 0.0502], ["Sn", 0.38, 0.6198, 0.0421], ["Ge", 0.6407, 0.3634, 0.0412], ["Sn", 0.8778, 0.1097, 0.0394], ["Ge", 0.612, 0.8798, 0.0501], ["Sn", 0.8657, 0.6276, 0.0391], ["Ge", 0.0006, 0.269, 0.0059], ["Ge", 0.2682, 0.9788, 0.0039], ["Ge", 0.0349, 0.745, 0.0085], ["Ge", 0.2102, 0.5265, 0.0038], ["Ge", 0.4899, 0.294, 0.9929], ["Ge", 0.7334, 0.9723, 0.0018], ["Ge", 0.4778, 0.7882, 0.0045], ["Ge", 0.7857, 0.4509, 0.9967], ["O", 0.1608, 0.4139, 0.8788], ["B", 0.9732, 0.8802, 0.8699], ["B", 0.3351, 0.2592, 0.7558], ["O", 0.0694, 0.9219, 0.531], ["B", 0.7248, 0.7158, 0.5078], ["O", 0.6092, 0.0344, 0.4533], ["O", 0.8245, 0.3354, 0.8276], ["O", 0.8303, 0.8274, 0.7561], ["O", 0.1201, 0.3724, 0.5298], ["Si", 0.7591, 0.4904, 0.675], ["B", 0.2124, 0.3607, 0.8467], ["O", 0.1193, 0.6371, 0.9852], ["O", 0.8476, 0.5789, 0.5832], ["B", 0.9678, 0.1003, 0.7763], ["O", 0.31, 0.0671, 0.8352], ["B", 0.2335, 0.7592, 0.5092], ["B", 0.8463, 0.2765, 0.7941], ["O", 0.3852, 0.5166, 0.7016], ["B", 0.3402, 0.0416, 0.8736], ["O", 0.0366, 0.9051, 0.6723], ["B", 0.4229, 0.4568, 0.4938], ["O", 0.3539, 0.1358, 0.8973], ["B", 0.4311, 0.1211, 0.6031], ["B", 0.8234, 0.7151, 0.7699], ["O", 0.4508, 0.2233, 0.7574], ["B", 0.5974, 0.404, 0.5359], ["B", 0.3055, 0.9043, 0.6805], ["B", 0.3869, 0.614, 0.8921], ["O", 0.484, 0.6126, 0.651], ["Si", 0.1919, 0.4093, 0.4908], ["B", 0.4375, 0.7774, 0.7986], ["B", 0.6542, 0.9221, 0.6036], ["O", 0.6559, 0.7402, 0.5393], ["O", 0.0714, 0.8092, 0.7935], ["O", 0.4455, 0.4305, 0.4554], ["B", 0.4895, 0.1147, 0.758], ["O", 0.0684, 0.1087, 0.6744], ["O", 0.8026, 0.6265, 0.5084], ["B", 0.396, 0.4618, 0.8405], ["B", 0.9484, 0.6261, 0.5963], ["B", 0.1519, 0.6721, 0.5739], ["O", 0.5904, 0.619, 0.5914], ["B", 0.4538, 0.1564, 0.9185], ["O", 0.5944, 0.8991, 0.9211], ["O", 0.8164, 0.6171, 0.6815], ["B", 0.3872, 0.4512, 0.7346], ["B", 0.6354, 0.7202, 0.5778], ["B", 0.0126, 0.1667, 0.7037], ["Si", 0.9555, 0.9848, 0.5138], ["O", 0.9604, 0.2681, 0.6955], ["O", 0.983, 0.8399, 0.9706], ["O", 0.6544, 0.8043, 0.6055], ["O", 0.5978, 0.0795, 0.7542], ["O", 0.7148, 0.4692, 0.9511], ["O", 0.4028, 0.9218, 0.7041], ["O", 0.6732, 0.2306, 0.4706], ["Si", 0.6038, 0.7056, 0.7526], ["B", 0.6152, 0.7891, 0.9337], ["O", 0.9139, 0.6763, 0.7916], ["B", 0.5379, 0.4367, 0.7915], ["O", 0.424, 0.5471, 0.9224], ["B", 0.2378, 0.8004, 0.623], ["B", 0.0069, 0.3696, 0.5398], ["O", 0.5626, 0.738, 0.9649], ["B", 0.74, 0.8856, 0.7396], ["O", 0.4599, 0.4758, 0.7645], ["O", 0.7555, 0.9932, 0.7239], ["B", 0.0127, 0.9986, 0.9018], ["O", 0.9622, 0.3425, 0.8799], ["B", 0.1137, 0.1046, 0.9544], ["B", 0.6304, 0.1151, 0.4858], ["O", 0.3617, 0.563, 0.8569], ["O", 0.9514, 0.6792, 0.632], ["O", 0.1225, 0.2883, 0.834], ["O", 0.7235, 0.0649, 0.5087], ["O", 0.9692, 0.1236, 0.5227], ["O", 0.7774, 0.8572, 0.9697], ["O", 0.081, 0.9338, 0.8754], ["B", 0.8506, 0.3438, 0.8663], ["B", 0.596, 0.0093, 0.9339], ["B", 0.085, 0.9246, 0.7888], ["O", 0.2605, 0.8722, 0.5179], ["B", 0.7796, 0.6666, 0.9123], ["O", 0.2263, 0.0384, 0.556], ["B", 0.8768, 0.8084, 0.9564], ["O", 0.54, 0.6465, 0.7166], ["B", 0.5891, 0.0783, 0.6506], ["B", 0.3807, 0.4843, 0.9529], ["O", 0.1896, 0.0172, 0.9607], ["B", 0.8895, 0.289, 0.6639], ["B", 0.3744, 0.8245, 0.8718], ["O", 0.301, 0.8104, 0.6573], ["O", 0.5081, 0.4431, 0.8301], ["O", 0.8129, 0.3192, 0.7584], ["O", 0.1099, 0.2042, 0.9755], ["O", 0.9041, 0.3632, 0.9804], ["O", 0.513, 0.4708, 0.5194], ["O", 0.6229, 0.1176, 0.6875], ["B", 0.402, 0.9121, 0.7428], ["O", 0.7055, 0.4459, 0.543], ["O", 0.0341, 0.0899, 0.9243], ["B", 0.1834, 0.9457, 0.5344], ["O", 0.9525, 0.9576, 0.4672], ["O", 0.2048, 0.6858, 0.5389], ["B", 0.9212, 0.9077, 0.6615], ["O", 0.0137, 0.1165, 0.74], ["O", 0.9391, 0.7925, 0.847], ["O", 0.3991, 0.8791, 0.4456], ["O", 0.716, 0.7856, 0.4756], ["O", 0.4053, 0.0229, 0.7658], ["O", 0.8551, 0.8136, 0.6711], ["O", 0.3106, 0.3602, 0.7384], ["O", 0.6545, 0.5045, 0.6446], ["B", 0.7599, 0.4626, 0.9139], ["O", 0.2642, 0.4754, 0.9581], ["O", 0.5311, 0.7085, 0.7942], ["O", 0.5271, 0.1344, 0.5086], ["O", 0.5149, 0.1457, 0.6306], ["O", 0.8462, 0.9316, 0.5379], ["O", 0.2051, 0.6964, 0.6094], ["O", 0.8715, 0.7145, 0.9318], ["B", 0.6613, 0.0634, 0.7198], ["O", 0.6153, 0.6079, 0.4418], ["O", 0.8718, 0.0001, 0.6445], ["O", 0.3776, 0.7318, 0.8963], ["O", 0.3441, 0.0459, 0.6151], ["O", 0.85, 0.3982, 0.6587], ["O", 0.2208, 0.983, 0.6868], ["O", 0.8805, 0.3598, 0.4474], ["O", 0.2366, 0.2937, 0.469], ["Si", 0.8192, 0.522, 0.5398], ["O", 0.8985, 0.1713, 0.7969], ["O", 0.7668, 0.3607, 0.8937], ["O", 0.353, 0.9317, 0.887], ["O", 0.6261, 0.9736, 0.6387], ["B", 0.1077, 0.9971, 0.6772], ["O", 0.5454, 0.0877, 0.9091], ["O", 0.2372, 0.7184, 0.4719], ["O", 0.6407, 0.0492, 0.9686], ["O", 0.9054, 0.944, 0.8959], ["O", 0.4556, 0.4401, 0.9806], ["O", 0.1922, 0.9641, 0.7778], ["O", 0.3898, 0.8157, 0.7632], ["O", 0.3177, 0.3761, 0.831], ["O", 0.9306, 0.4492, 0.5264], ["Si", 0.2788, 0.0629, 0.7905], ["B", 0.0686, 0.3456, 0.8658], ["O", 0.4296, 0.1643, 0.5672], ["O", 0.2533, 0.1858, 0.7701], ["O", 0.6732, 0.9875, 0.5714], ["O", 0.6307, 0.8397, 0.7403], ["O", 0.6427, 0.3975, 0.7814], ["O", 0.9962, 0.9987, 0.7952], ["B", 0.8733, 0.7009, 0.6609], ["O", 0.2077, 0.8978, 0.6029], ["O", 0.377, 0.8878, 0.9837], ["B", 0.899, 0.1012, 0.6255], ["O", 0.7274, 0.6489, 0.7642], ["B", 0.9661, 0.1702, 0.5594], ["O", 0.6762, 0.7188, 0.9087], ["B", 0.5132, 0.1995, 0.5405], ["B", 0.9769, 0.7593, 0.8106], ["B", 0.5774, 0.5813, 0.629], ["O", 0.7066, 0.4458, 0.7168], ["B", 0.4697, 0.5927, 0.69], ["O", 0.856, 0.2033, 0.6394], ["B", 0.2619, 0.9988, 0.5912], ["O", 0.4565, 0.2435, 0.9447], ["O", 0.9712, 0.2853, 0.5657], ["B", 0.7209, 0.3909, 0.7516], ["O", 0.7964, 0.5603, 0.8953], ["O", 0.5738, 0.2967, 0.5494], ["B", 0.7426, 0.9925, 0.538], ["O", 0.1257, 0.1093, 0.4426], ["O", 0.3105, 0.4717, 0.5057], ["O", 0.0441, 0.624, 0.5731], ["O", 0.9543, 0.0945, 0.5907], ["O", 0.391, 0.8162, 0.8319], ["O", 0.1041, 0.4828, 0.4628]]}, "definitions": "The barrier for holes is the channel's valence edge less the insulator's, and that for electrons is the insulator's conduction edge less the channel's. By our own rule, the glass's valence edge passes over one filled level for every 20 anions, which in oxides usually puts it 0.2 to 0.7 eV under the highest, and with nitrogen can put it further. Its conduction edge passes over up to as many empty levels that are spread over fewer than ten atoms.", "notes_on_the_results": {"caveats": ["The channel has next to no gap in this calculation, and any that the real one has would lower the barrier for electrons."]}, "run_times": ["r²SCAN and HSE06 on the channel's crystal in our DFT code (8 atoms): 55 s on 16 vCPUs (Intel Xeon).", "melt, quench and vibrations of the glass with PET-MAD, 6 runs (130 atoms): 2,673 to 3,858 s each on 4 vCPUs (AMD EPYC).", "r²SCAN relaxation of the glass in our DFT code, 6 runs (130 atoms): 301 to 851 s each on 16 vCPUs (AMD EPYC).", "levels of the glass in our DFT code, once with HSE06 and twice with dielectric-dependent PBE0, 6 runs (130 atoms): 257 to 444 s each on 16 vCPUs (AMD EPYC).", "melt and quench of the insulator on the channel with PET-MAD, 10 runs (267 atoms): 595 to 1,509 s each on 16 vCPUs (AMD EPYC, Intel Xeon).", "r²SCAN relaxation of the stack in our DFT code, 10 runs (267 atoms): 287 to 730 s each on 16 vCPUs (AMD EPYC, Intel Xeon)."]}